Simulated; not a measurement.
{"formula": "Cs2AgNiCl6", "space_group": "I4/mmm", "property": "electric field gradients and quadrupole couplings", "method": {"name": "r²SCAN+U+rVV10 (U = 2.4 eV on Ni)", "program": "our DFT code", "known_error": "In our tests on 74 crystals, none a known magnet or with a U, 83 quadrupole couplings lay typically 10% from the measured ones, but small ones can be far off, and in four salts with nearly degenerate d orbitals Fe's Mössbauer splittings were mostly 1.6 to 3 times too large."}, "notes": ["The gradients are for atoms at rest. Vzz is the tensor's principal value of largest size. A coupling is the size of eQVzz/h, for the isotope's tabulated quadrupole moment Q (Stone, IAEA, INDC(NDS)-0833, 2021). A site's number counts its element's sites in the structure's order.", "The gradient at Ni is less sure than the known error says. In our repeats of gradients over 0.3 × 10²¹ V/m² that passed our other checks, our DFT code's and VASP's sizes differed by over a quarter at 17 of 48 sites of Ni and 12 of 44 of Ir, against 4% of all others.", "The gradients are those of the magnetic state, whose order, uneven filling of the orbitals or slight distortion can give a site a gradient or an asymmetry that the structure's symmetry forbids. Where it makes a site's atoms differ, the largest is given. An NQR line leaves out the hyperfine field of that order, which would split it.", "The remaining notes are on the crystal's structure and ground state.", "r²SCAN+U+rVV10 can choose the wrong magnetic order, or give one to a crystal that really has none."], "caution": "Some of these results are doubtful; see the notes after them.", "structure": {"cell": {"a": 7.018, "c": 10.379}, "sites": [["Cs", "4d", 0, 0.5, 0.25], ["Ag", "2a", 0, 0, 0], ["Ni", "2b", 0, 0, 0.5], ["Cl", "4e", 0, 0, 0.2774], ["Cl", "8h", 0.252, 0.252, 0]], "relaxed_in": "r²SCAN+U+rVV10 (U = 2.4 eV on Ni)", "starting_structure": "a calculated one from the Alexandria database"}, "values": {"sites": {"Cs": {"Vzz_1e21_V_per_m2": 0.57, "asymmetry": 0.0, "isotope": "133Cs", "quadrupole_coupling_size_MHz": 0.047, "highest_NQR_line_MHz": 0.01}, "Ag": {"Vzz_1e21_V_per_m2": -4.49, "asymmetry": 0.0}, "Ni": {"Vzz_1e21_V_per_m2": -6.22, "asymmetry": 0.0, "isotope": "61Ni", "quadrupole_coupling_size_MHz": 24.4, "highest_NQR_line_MHz": 12.2}, "Cl1": {"Vzz_1e21_V_per_m2": 15.7, "asymmetry": 0.0, "Vzz_axis": "along c (towards a neighbouring Ni)", "isotope": "35Cl", "quadrupole_coupling_size_MHz": 31.1, "highest_NQR_line_MHz": 15.5}, "Cl2": {"Vzz_1e21_V_per_m2": 20.5, "asymmetry": 0.01, "Vzz_axis": "at right angles to c (along its bonds to Ag and Ni)", "isotope": "35Cl", "quadrupole_coupling_size_MHz": 40.6, "highest_NQR_line_MHz": 20.3}}}, "ground_state": {"method": "r²SCAN+U+rVV10", "program": "our DFT code", "energy_above_hull_meV_per_atom": 48, "magnetic_order": "ferrimagnetic", "kind_of_order_is_decided_in_this_method": false}, "notes_on_the_results": {"notes": ["By Löwdin's projections, Cl1's p orbital along the axis of Vzz holds 1.71 electrons, and the two across it 1.88 each on average; Cl2's p orbital along the axis of Vzz holds 1.66 electrons, and the two across it 1.90 each on average. These counts move charge from anions to cations, so they compare only between sites with like neighbours, and to about 0.03 electron. In our tests such counts followed large changes of a gradient, but not always those of about 10%.", "At Cs, Ag and Ni, a coarser mesh of k-points may change the gradient by up to a quarter, or by 0.04 × 10²¹ V/m² where it is small.", "The remaining notes are on the crystal's structure and ground state.", "The magnetic order is undecided, since the lowest states are too close to rank with confidence.", "The electrons with a U may settle in several states, and this is the lowest that a search found in this cell.", "The crystal comes out as a metal with its U, which suits insulators: a U favours moments, and an order of charges or orbitals that would open a gap can be missed."]}, "run_times": {"this_property": ["Our DFT code, r²SCAN+U+rVV10 single point with electric field gradients, 2 runs (40 atoms, spin-polarised): 50 s (50 k-points) and 5.3 min (128 k-points) on 16 vCPUs.", "Our DFT code, r²SCAN+U+rVV10 single point (40 atoms, 100 k-points, spin-polarised): 3.9 min on 16 vCPUs (Intel Xeon).", "Together these used 2.7 vCPU-hours."]}}